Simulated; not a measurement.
{"formula": "Nd2Fe15Al2", "space_group": "R-3m", "property": "plasma frequency and Fermi velocity", "method": {"name": "r²SCAN", "program": "Our DFT code and BoltzTraP2 26.3.1", "known_error": "In our tests on 28 metals, its plasma frequencies missed the measured ones by 13% in the median and were mostly too high, most of all in the magnets Fe and FeSn, at 1.7 and 2.6 times the measured."}, "notes": ["BoltzTraP2 interpolated the bands from 4879 irreducible k-points. The sums over the Fermi surface are at 300 K, without spin–orbit coupling. The plasma frequency is Drude's, unscreened. All electrons are taken to have one mean free path λ, which isn't calculated. Correlations that make electrons heavier are left out.", "These are the figures of the magnetic order that is given, and can change much with that order.", "The remaining notes are on the crystal's structure and ground state.", "Nd is calculated as trivalent, with its 4f electrons held in the core, so their moment and levels are left out. Its PAW file is pslibrary's, regenerated with an added f projector that was set by agreement with VASP.", "r²SCAN puts the magnetic metals Cr, Fe and Co too low in energy beside many of their compounds, so one that has been made can seem unstable, most of all where that element is among its competing phases.", "r²SCAN can give a metal moments that are too large, or that the real one lacks, and can choose the wrong order."], "values": {"plasma_frequency_eV": 2.96, "rms_fermi_velocity_1e5_m_per_s": 2.42, "resistivity_times_mean_free_path_1e-16_ohm_m2": 18.6, "lowest_plasma_frequency_eV": 2.77, "highest_plasma_frequency_eV": 3.31, "resistivity_times_mean_free_path_along_best_axis_1e-16_ohm_m2": 17.9, "resistivity_times_mean_free_path_along_worst_axis_1e-16_ohm_m2": 19.0, "spin_polarisation_of_current_percent": 61}, "structure": {"cell": {"a": 8.656, "c": 12.656}, "sites": [["Nd", "6c", 0, 0, 0.3472], ["Fe", "9d", 0.5, 0, 0.5], ["Fe", "18f", 0.2889, 0, 0], ["Fe", "18h", 0.1657, 0.8343, 0.1757], ["Al", "6c", 0, 0, 0.1024]], "relaxed_in": "r²SCAN", "starting_structure": "a calculated one from the Materials Project"}, "ground_state": {"method": "r²SCAN", "program": "our DFT code", "energy_above_hull_meV_per_atom": 102, "magnetic_order_without_4f_moments": "ferromagnetic"}, "notes_on_the_results": {"notes": ["The plasma frequency is 2.77 eV in the ab plane and 3.31 along c, with a root mean square of 2.96.", "The resistivity times λ is 19.0 × 10⁻¹⁶ Ω m² in the ab plane and 17.9 along c, with a harmonic mean of 18.6.", "The mean plasma frequency is 2.66 eV for the majority spin and 1.31 eV for the minority spin, which add in squares. In these sums the two spins have 0.15 and 0.67 states per eV and atom, with root-mean-square velocities of 5.02 and 1.18 × 10⁵ m/s. With one relaxation time, the current's spin polarisation is 61%, in favour of the majority spin."]}, "run_times": {"this_property": ["Our DFT code, r²SCAN single point with band energies, 45 runs (19 atoms, 400 k-points, spin-polarised): from 31 s (bands at 144 k-points) to 1.8 min (bands at 244 k-points) on 16 vCPUs (AMD EPYC), summing to 55 min.", "BoltzTraP2, band interpolation and Boltzmann transport, 5 runs (19 atoms): from 5 s (18 bands, 44 irreducible k-points) to 27 s (19 bands, 1,794 irreducible k-points) on 4 vCPUs (AMD EPYC), summing to 54 s.", "BoltzTraP2, band interpolation and Boltzmann transport (19 atoms, 20 bands, 4,879 irreducible k-points): 3.1 min on 32 vCPUs (AMD EPYC).", "Together these used 17 vCPU-hours."]}}